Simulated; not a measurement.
{"fragment": "MoH2(cyclo[C(CHCH3)CHCHCHCH])(EtCp)", "formula": "MoC14H19", "abbreviations": {"EtCp": "ethylcyclopentadienyl, C7H9"}, "face": "Mo(110)", "about": "Part of a network of reactions for the thermal atomic layer deposition of Mo on itself. The slab was cut from the crystal at rev-vdW-DF2's lattice (a = 3.149 Å), and is 6.7 Å thick, with its lowest 50% of atoms held. In rev-vdW-DF2's tests of this slab with Cl, CO and an adatom, a finer k-mesh than the energies' moved an energy of adsorption by up to 0.03 eV (1.5%), a wider cell (where the site was the same) by 0.02 eV (0.8%), and more held layers by 0.02 eV (0.9%), where the percentages are of those energies' mean size. ", "method": "Plane-wave PAW DFT. rev-vdW-DF2 made the structures and vibrations, from starts that learned potentials proposed, and r²SCAN+rVV10, optB88-vdW and RPBE are single points on those structures. optB88-vdW is close kin to rev-vdW-DF2, so their agreement shows little, and RPBE has no dispersion, so it binds large fragments too weakly. A star marks what is adsorbed. Each fragment is alone in its cell on a clean face, where a film that grows is crowded and rough. Energies are electronic, with no zero-point energy unless they say so. The slab is Mo100, with its lowest 50 atoms held, in a cell of 1.75 nm² by 25 Å, with a dipole correction. Its k-mesh is 2×2 shifted for structures and 3×3 for energies, which are extrapolated from a Gaussian smearing of 0.2 eV. Each energy had a search for lower electronic states. rev-vdW-DF2's also tested for a magnet, and the other methods have spin only where it found one. Free molecules and solids were relaxed in rev-vdW-DF2 too, in cells and meshes of their own, and each method has one cutoff for them and the slab. Atoms count as bonded within 1.22 times the sum of their covalent radii plus 0.1 Å, and hollows of different stacking aren't told apart. Wavenumbers are with the slab held still, so by the reduced mass the stretch of a bond to one of its atoms is too low, by up to about half where that atom is much the lighter.", "search": "The learned potential PET-MAD relaxed 112 starts, which were made by docking it at random sites. It then tried 96 changes to the lowest. Another learned potential relaxed 144 more starts. DFT relaxed 4 of the proposed structures.", "known_errors": ["Against 9 binding energies of H, O and small molecules on Ru, Rh and Ir, derived from measurements, the mean absolute error was 0.33 eV (29% of the mean size) in rev-vdW-DF2, 0.49 (43%) in r²SCAN+rVV10, 0.33 (29%) in optB88-vdW and 0.29 (25%) in RPBE. In rev-vdW-DF2, all of them were too strong. RPBE's error is mostly that of NH₃ and two alkanes, which it binds too weakly or not at all. In rev-vdW-DF2, 7 differences between them of over 0.2 eV (0.61 on average) were 25% off, and 100% had the right sign. So rev-vdW-DF2 missed our pass mark (0.2 eV and 25%, with differences under 50% off and 85% right in sign). Trends between faces are barely tested. No measured case had a halogen, a precursor or a large ligand, or was on Mo or a compound.", "In all 26 whole reactions that were checked against tabulated enthalpies (of metal halides, carbonyls and RuO₄), all four methods put the way from the gaseous precursor to the film too far uphill, by a mean 1.6 to 1.9 eV a molecule (47% to 57% of the mean size). Their spread doesn't show this error, and how it's shared among the steps is unknown.", "A random 75 early fragments were searched again, about three times as hard and from another seed. In rev-vdW-DF2 that found a state over 0.1 eV lower (3% of a mean formation energy) in 6 of them, by at most 0.8 eV. The larger ones among them had had about 50 to 65 starts on PET-MAD, where later ones have 112."], "first_starts_that_became_something_else_on_PET-MAD": {"MoH(cyclo[C(CHCH3)CHCHCHCH])(EtCp)* + H*": 26, "Mo(cyclo[C(CHCH3)CHCHCHCH])(EtCp)* + 2 H*": 3, "MoH(cyclo[C(CHCH3)CCHCHCH])(EtCp)* + 2 H*": 3, "Mo(cyclo[C(CHCH3)CHCHCHCH])(EtCp)(H2)*": 2, "others": 13}, "formation_energy_eV": {"reaction": "Mo(solid) + 14 CH4(g) → MoH2(cyclo[C(CHCH3)CHCHCHCH])(EtCp)* + 18.5 H2(g)", "rev-vdW-DF2": 9.15, "r²SCAN+rVV10": 10.38, "optB88-vdW": 9.36, "RPBE": 14.28, "range": "5.13 eV, 48% of their mean size (1.23 eV without RPBE)", "signs": "agree"}, "in_rev-vdW-DF2": {"bonded": "Mo to 4 Mo; C to 2 Mo (×2); C to 1 Mo (×3); C to 3 Mo; H to 1 Mo (×2)", "bonds_to_the_slab_Å": {"Mo1–Mo(s)": [2.67, 2.75, 2.91, 3.13], "C22–Mo(s)": [2.44, 2.46], "C24–Mo(s)": [2.15], "C25–Mo(s)": [2.46], "C27–Mo(s)": [2.18], "C29–Mo(s)": [2.31, 2.48], "C31–Mo(s)": [2.46, 2.61, 2.61], "H33–Mo(s)": [1.94], "H34–Mo(s)": [1.9]}, "own_bonds_Å": {"C2–C6": 1.52, "Mo1–C9": 2.39, "C6–C9": 1.5, "Mo1–C10": 2.32, "C9–C10": 1.44, "Mo1–C12": 2.3, "C10–C12": 1.44, "Mo1–C14": 2.29, "C12–C14": 1.43, "Mo1–C16": 2.33, "C9–C16": 1.43, "C14–C16": 1.44, "C18–C22": 1.52, "C22–C24": 1.46, "C24–C25": 1.44, "Mo1–C27": 2.43, "C25–C27": 1.48, "Mo1–H28": 2.07, "C27–C29": 1.5, "C24–C31": 1.48, "C29–C31": 1.51, "Mo1–H33": 1.85, "Mo1–H34": 1.82}, "bader_charge_e": -1.72, "bader_charges_e": {"Mo1": 0.85, "C2": 0.03, "C6": 0.06, "C9": -0.08, "C10": -0.21, "C12": -0.13, "C14": -0.14, "C16": -0.14, "C18": -0.01, "C22": -0.27, "C24": -0.15, "C25": -0.2, "C27": -0.31, "C29": -0.29, "C31": -0.31}, "work_function_eV": {"clean": 4.84, "with_it": 3.75}, "d_band_centre_of_the_bonded_atoms_when_clean_eV": -0.2, "largest_move_of_a_slab_atom_Å": 0.16, "wavenumbers_cm-1": "51 59 74 84 91 100 120 146 154 174 190 206 227 242 253 271 279 285 331 338 343 373 417 420 447 513 539 570 582 596 618 623 628 704 745 745 773 791 797 805 813 825 844 858 877 878 912 920 930 962 966 981 1011 1011 1022 1032 1036 1040 1046 1050 1103 1140 1159 1160 1201 1207 1220 1227 1235 1277 1288 1297 1336 1340 1354 1359 1363 1368 1373 1380 1382 1438 1445 1453 1463 2582 2632 2785 2811 2835 2906 2909 2919 2935 2999 3003 3006 3014 3019 3121 3129 3149", "poses_and_their_eV_above_it_on_the_structures_mesh": [["Mo to 4 Mo; C to 2 Mo (×2); C to 1 Mo (×3); C to 3 Mo; H to 1 Mo (×2)", 0.0], ["Mo to 4 Mo; C to 1 Mo (×4); C to 2 Mo (×2); H to 2 Mo (×2)", 0.32], ["Mo to 4 Mo; C to 1 Mo (×4); H to 1 Mo (×2); C to 2 Mo (×2); C to 3 Mo; H to 2 Mo", 0.36]], "structure_Å": "Mo1 0.00 0.00 2.20; C2 2.83 2.32 4.07; H3 2.06 2.80 3.45; H4 3.74 2.92 4.00; H5 2.50 2.33 5.12; C6 3.10 0.90 3.58; H7 3.50 0.93 2.54; H8 3.91 0.44 4.18; C9 1.93 -0.03 3.61; C10 1.83 -1.27 2.88; H11 2.66 -1.72 2.30; C12 0.62 -1.93 3.28; H13 0.30 -2.91 2.93; C14 -0.05 -1.09 4.22; H15 -0.99 -1.32 4.72; C16 0.76 0.08 4.41; H17 0.52 0.91 5.07; C18 -1.61 6.12 2.75; H19 -1.87 7.18 2.85; H20 -0.62 6.06 2.21; H21 -1.37 5.72 3.75; C22 -2.73 5.33 2.09; H23 -3.75 5.74 2.31; C24 -2.69 3.88 2.24; C25 -1.46 3.13 2.19; H26 -0.50 3.54 2.52; C27 -1.75 1.68 2.27; H28 -1.39 1.15 3.21; C29 -3.23 1.55 2.03; H30 -3.75 0.78 2.61; C31 -3.80 2.95 1.95; H32 -4.79 3.17 2.40; H33 -1.55 -0.93 1.80; H34 0.80 1.61 1.89; Mo(s) -0.80 -1.40 0.08; Mo(s) -1.66 1.21 0.14; Mo(s) 1.94 -1.29 0.11; Mo(s) 1.14 1.27 0.04; Mo(s) -2.51 3.93 0.10; Mo(s) -3.53 6.40 0.03; Mo(s) -4.36 1.28 0.03; Mo(s) -5.33 3.81 0.02"}, "notes_on_the_results": {"doubts": ["It has a ring that lies on the slab, and holds its Mo by only one carbon, so it's well on the way to splitting."]}, "run_times": ["a search for a fragment's poses with the learned potential PET-MAD (134 atoms): 2,182 s on 16 vCPUs (AMD EPYC).", "relaxations with a learned potential, and not DFT (134 atoms): 46 s on one shared H100.", "rev-vdW-DF2 relaxation of a slab, 5 runs (100 to 134 atoms): 112 to 1,807 s each on 16 vCPUs (AMD EPYC, Intel Xeon).", "rev-vdW-DF2 single point on a slab, with a search for lower electronic states, 3 runs (100 to 134 atoms): 64 to 1,712 s each on 16 vCPUs (AMD EPYC, Intel Xeon).", "r²SCAN+rVV10 single point on a slab, with a search for lower electronic states, 2 runs (100 to 134 atoms): 253 to 438 s each on 16 vCPUs (AMD EPYC, Intel Xeon).", "optB88-vdW single point on a slab, with a search for lower electronic states, 2 runs (100 to 134 atoms): 78 to 114 s each on 16 vCPUs (AMD EPYC).", "RPBE single point on a slab, with a search for lower electronic states, 2 runs (100 to 134 atoms): 63 to 198 s each on 16 vCPUs (AMD EPYC, Intel Xeon).", "rev-vdW-DF2 force constants of an adsorbate by finite differences in the DFT code, 6 runs (134 atoms): 1,465 to 4,293 s each on 16 vCPUs (AMD EPYC, Intel Xeon)."]}